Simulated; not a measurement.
{"formula": "Na4SrSi3O9", "space_group": "R32", "property": "electric field gradients and quadrupole couplings", "method": {"name": "r²SCAN", "program": "dft", "known_error": "In our tests on 74 crystals, 83 quadrupole couplings of various elements lay typically 10% from the measured ones, and within 25% four times in five, though small ones can be far off."}, "notes": ["The gradients are for atoms at rest. Vzz is the tensor's principal value of largest size. A coupling is the size of eQVzz/h, for the isotope's tabulated quadrupole moment Q (Stone, IAEA, INDC(NDS)-0833, 2021). A site's number counts its element's sites in the structure's order.", "The remaining notes are on the crystal's structure and ground state.", "The gap in r²SCAN is typically 20 to 30% too narrow, by our tests."], "values": {"sites": {"Na1": {"Vzz_1e21_V_per_m2": -0.082, "asymmetry": 0.0, "Vzz_axis": "along c", "isotope": "23Na", "quadrupole_coupling_size_MHz": 0.207, "highest_NQR_line_MHz": 0.104}, "Na2": {"Vzz_1e21_V_per_m2": -1.62, "asymmetry": 0.64, "Vzz_axis": "at 33° to its shortest bond (to O)", "isotope": "23Na", "quadrupole_coupling_size_MHz": 4.07, "highest_NQR_line_MHz": 2.17}, "Sr": {"Vzz_1e21_V_per_m2": -3.36, "asymmetry": 0.0, "isotope": "87Sr", "quadrupole_coupling_size_MHz": 24.8, "highest_NQR_line_MHz": 4.13}, "Si": {"Vzz_1e21_V_per_m2": -5.57, "asymmetry": 0.55}, "O1": {"Vzz_1e21_V_per_m2": 8.33, "asymmetry": 0.02, "isotope": "17O", "quadrupole_coupling_size_MHz": 5.15, "highest_NQR_line_MHz": 1.55}, "O2": {"Vzz_1e21_V_per_m2": 4.0, "asymmetry": 0.38, "isotope": "17O", "quadrupole_coupling_size_MHz": 2.48, "highest_NQR_line_MHz": 0.723}}}, "structure": {"cell": {"a": 10.779, "c": 6.557}, "sites": [["Na", "3a", 0, 0, 0], ["Na", "9e", 0.4802, 0, 0.5], ["Sr", "3b", 0, 0, 0.5], ["Si", "9d", 0.5339, 0, 0], ["O", "9e", 0.7404, 0, 0.5], ["O", "18f", 0.0634, 0.2022, 0.2309]], "relaxed_in": "r²SCAN", "starting_structure": "a calculated one from the Materials Project"}, "ground_state": {"method": "r²SCAN", "program": "dft", "energy_above_hull_meV_per_atom": 36, "magnetic_order": "none"}, "run_times": {"this_property": ["r²SCAN single point with electric field gradients (17 atoms, 6×6×6 k-mesh): 17 s on 4 vCPUs (AMD EPYC)."]}}